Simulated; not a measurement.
{"material": "amorphous Al₇₆Ti₂₄ oxide", "family": "optical oxide films and glasses", "design": {"base": "Al", "second": "Ti", "second_percent": 24, "third": null, "third_percent": 0, "fourth": null, "fourth_percent": 0}, "nominal_atomic_percent": {"Al": 29.01, "O": 61.83, "Ti": 9.16}, "method": "One cell of this glass, which learned potentials quenched from the melt and DFT then relaxed. One cell's values scatter about the glass's. Springs kept the hot anions from pairing. So fast a quench leaves more disorder than a real glass has, and the composition may really crystallise or unmix. VASP then calculated the cells in r²SCAN+rVV10 at one k-point, without spin. A cell counts as relaxed if no force is over 0.15 eV/Å. A learned potential proposes how the ions follow a strain or a field, and directions in which it slides are pinned. That can leave one cell's modulus a fifth too high. The moduli are Voigt's averages, an upper bound. Neighbours are counted within 1.32 times the cation's usual distance to its three nearest anions, and their means are over the cations. The mean bond length averages each kind of bond's median. The formation energy is from the elements' crystals and molecules, whose runs had their own cutoff and k-meshes, with no correction. The electrons' responses are plain r²SCAN's. The spectrum is of independent electrons on a finer mesh, with the empty bands raised by HSE06's shift. Tauc's line is fitted where α is 30,000 to 200,000 per cm, and no gap is given where it ends well below the cells' lowest transitions. The index is at 633 nm, from ε∞ in a finite field, with that spectrum's dispersion.", "check_against_measurements": {"summary": "Against measurements on dense films and bulk glasses of oxides and oxynitrides, this method's mean error, and its root-mean-square error in a change, were: density 1% low and 5% (45 cases); Young's modulus 18% low and 21% (29 cases); index 1% high and 3% (34 cases); dielectric constant κ 3% low and 37% (76 cases); Tauc gap 13% low and 23% (31 cases, and 1 with no value). Over amorphous materials of all sorts, they were 1% high and 2% for 50 bond lengths, and 1% high and 13% for 53 coordination numbers. No formation energy or thermal conductivity was compared.", "properties": {"density": {"bar": "met", "least_change_taken_as_resolved": "12%"}, "Young's modulus": {"bar": "missed, with an error in a change of 21% (23% among films), against a bar of 11% and 64% for predicting no change", "least_change_taken_as_resolved": "26%"}, "refractive index": {"bar": "missed, with an error in a change of 4.1% among films, against a bar of 3.5% and 19% for predicting no change", "least_change_taken_as_resolved": "7%"}, "dielectric constant κ": {"bar": "missed, with an error in a change of 37% (45% among films), against a bar of 15% and 90% for predicting no change", "least_change_taken_as_resolved": "57%"}, "Tauc gap": {"bar": "missed, with an error in a change of 23%, against a bar of 9% and 39% for predicting no change", "least_change_taken_as_resolved": "26%"}, "mean bond length": {"bar": "missed, with an error in a change of 2.7% among films, against a bar of 2% and 22% for predicting no change", "least_change_taken_as_resolved": "4%"}, "mean coordination number": {"bar": "missed, with an error in a change of 13% (15% among films), against a bar of 10% and 69% for predicting no change", "least_change_taken_as_resolved": "17%"}}}, "atoms_in_the_cell": {"Al": 28, "O": 60, "Ti": 9}, "density_g_per_cm3": 3.417, "youngs_modulus_gpa": 117.715, "mean_coordination": 4.811, "mean_bond_length_angstrom": 1.84, "formation_energy_ev_per_atom": -3.226, "static_dielectric_constant": 12.499, "refractive_index": 1.874, "tauc_gap_ev": 4.448, "bulk_modulus_gpa": 117.266, "shear_modulus_gpa": 44.164, "electronic_dielectric_constant": 3.405, "hse06_gap_between_levels_at_gamma_ev": 4.52, "failures": [], "structure_from_the_learned_potential": {"cubic_cell_side_angstrom": 10.151, "positions_angstrom": {"Al": [[1.681, 7.107, 6.818], [9.831, 5.474, 10.013], [6.596, 8.43, 6.657], [0.985, 2.925, 0.147], [4.539, 6.39, 1.486], [3.777, 4.528, 9.552], [4.033, 0.027, 6.151], [3.09, 1.526, 4.001], [8.512, 3.023, 4.65], [7.767, 6.685, 1.808], [0.577, 0.755, 3.59], [0.664, 3.813, 3.486], [6.67, 4.357, 0.52], [8.946, 3.328, 1.78], [0.824, 6.716, 2.449], [2.101, 7.288, 9.815], [5.996, 1.282, 7.925], [8.43, 0.786, 10.114], [9.552, 8.595, 5.399], [7.797, 0.311, 4.475], [8.742, 1.93, 7.378], [2.972, 9.394, 1.764], [5.767, 8.23, 3.732], [5.85, 9.083, 0.773], [3.757, 3.452, 1.807], [3.045, 5.025, 4.049], [2.605, 8.148, 4.341], [1.147, 0.589, 6.764]], "O": [[4.109, 1.699, 5.518], [9.986, 9.463, 6.953], [3.49, 6.213, 0.03], [0.497, 3.904, 1.625], [2.715, 10.119, 7.399], [2.493, 8.901, 0.123], [5.0, 3.787, 0.456], [2.359, 3.022, 7.107], [5.41, 8.092, 9.482], [3.967, 5.094, 2.531], [4.496, 2.089, 2.737], [2.455, 3.242, 3.575], [3.449, 6.664, 4.675], [2.112, 0.595, 2.643], [4.373, 0.085, 0.911], [4.446, 1.612, 8.637], [5.424, 7.861, 5.423], [4.754, 8.044, 2.18], [7.606, 8.498, 8.128], [1.358, 5.498, 3.599], [6.8, 5.011, 9.022], [6.331, 6.508, 7.169], [6.909, 6.837, 3.463], [6.191, 5.976, 1.105], [8.828, 4.336, 3.381], [9.112, 6.853, 5.619], [7.644, 1.212, 8.544], [3.649, 9.548, 4.523], [7.764, 9.03, 5.51], [0.036, 3.586, 5.315], [0.529, 4.235, 9.079], [1.851, 1.363, 9.816], [9.418, 2.152, 0.422], [2.656, 3.583, 0.407], [0.279, 1.837, 7.62], [7.44, 4.54, 5.366], [9.534, 9.608, 9.814], [2.027, 8.061, 2.674], [9.809, 2.194, 3.228], [0.867, 6.533, 0.699], [6.073, 2.895, 7.12], [7.162, 2.95, 1.513], [8.886, 6.69, 9.119], [5.609, 9.98, 6.959], [8.34, 1.552, 5.746], [3.401, 7.31, 7.213], [1.077, 7.55, 8.394], [4.265, 4.765, 7.883], [6.928, 0.435, 0.848], [9.478, 9.754, 3.978], [7.275, 1.921, 3.729], [6.423, 9.838, 3.357], [8.658, 3.715, 7.515], [4.183, 4.523, 5.401], [7.404, 8.053, 0.782], [1.229, 8.097, 5.407], [9.269, 6.864, 2.799], [1.527, 0.989, 5.068], [8.433, 5.032, 0.913], [1.384, 5.427, 6.661]], "Ti": [[6.213, 1.479, 2.321], [0.684, 3.866, 7.076], [6.854, 7.032, 9.219], [7.043, 4.466, 7.246], [4.528, 6.321, 6.327], [9.46, 8.439, 8.535], [3.178, 0.421, 9.332], [4.06, 3.236, 6.714], [8.299, 5.931, 4.374]]}}, "structure_relaxed_by_dft": {"cubic_cell_side_angstrom": 10.142, "positions_angstrom": {"Al": [[1.683, 7.099, 6.806], [9.834, 5.467, 10.005], [6.583, 8.421, 6.644], [0.987, 2.915, 0.136], [4.533, 6.367, 1.492], [3.774, 4.511, 9.545], [4.032, 0.02, 6.147], [3.091, 1.512, 4.006], [8.479, 3.027, 4.634], [7.764, 6.655, 1.823], [0.574, 0.758, 3.578], [0.654, 3.81, 3.48], [6.663, 4.353, 0.524], [8.941, 3.316, 1.767], [0.825, 6.715, 2.447], [2.11, 7.28, 9.803], [5.996, 1.275, 7.919], [8.434, 0.783, 10.097], [9.539, 8.593, 5.39], [7.779, 0.313, 4.455], [8.722, 1.942, 7.362], [2.966, 9.402, 1.764], [5.777, 8.214, 3.724], [5.852, 9.067, 0.799], [3.745, 3.442, 1.815], [3.03, 5.017, 4.053], [2.601, 8.16, 4.332], [1.145, 0.598, 6.759]], "O": [[4.116, 1.696, 5.525], [9.975, 9.459, 6.951], [3.492, 6.199, 0.03], [0.501, 3.905, 1.616], [2.709, 10.119, 7.387], [2.516, 8.892, 0.12], [4.993, 3.789, 0.471], [2.353, 3.006, 7.075], [5.422, 8.096, 9.483], [3.943, 5.087, 2.536], [4.488, 2.088, 2.747], [2.447, 3.239, 3.591], [3.42, 6.664, 4.679], [2.105, 0.602, 2.635], [4.393, 0.085, 0.953], [4.463, 1.589, 8.665], [5.391, 7.879, 5.408], [4.759, 8.015, 2.188], [7.611, 8.485, 8.105], [1.343, 5.495, 3.601], [6.768, 5.035, 9.019], [6.317, 6.519, 7.137], [6.916, 6.828, 3.487], [6.191, 5.941, 1.167], [8.796, 4.333, 3.361], [9.124, 6.849, 5.643], [7.643, 1.209, 8.536], [3.625, 9.574, 4.508], [7.75, 9.02, 5.494], [0.01, 3.598, 5.308], [0.543, 4.237, 9.061], [1.839, 1.348, 9.782], [9.42, 2.151, 0.405], [2.656, 3.557, 0.402], [0.267, 1.844, 7.606], [7.441, 4.53, 5.369], [9.536, 9.584, 9.827], [2.029, 8.056, 2.666], [9.79, 2.197, 3.219], [0.873, 6.531, 0.698], [6.067, 2.894, 7.126], [7.163, 2.934, 1.485], [8.881, 6.683, 9.112], [5.601, 9.966, 6.961], [8.305, 1.561, 5.734], [3.403, 7.326, 7.21], [1.079, 7.527, 8.386], [4.254, 4.748, 7.875], [6.941, 0.416, 0.843], [9.466, 9.748, 3.966], [7.252, 1.921, 3.703], [6.412, 9.823, 3.34], [8.636, 3.725, 7.529], [4.191, 4.529, 5.386], [7.4, 8.028, 0.793], [1.23, 8.103, 5.403], [9.263, 6.858, 2.803], [1.51, 1.002, 5.065], [8.431, 5.017, 0.9], [1.415, 5.417, 6.637]], "Ti": [[6.196, 1.473, 2.288], [0.689, 3.861, 7.062], [6.873, 7.041, 9.21], [7.03, 4.476, 7.245], [4.515, 6.327, 6.305], [9.46, 8.434, 8.528], [3.181, 0.412, 9.317], [4.058, 3.241, 6.692], [8.309, 5.929, 4.386]]}}, "run_times": ["melt and quench on the learned potential PET-MAD-S 1.6 (with VASP's single points, to correct its pressure), 6 runs (97 to 102 atoms): 4,474 to 6,767 s each on 4 vCPUs (AMD EPYC).", "r²SCAN+rVV10 relaxation in VASP, 6 runs (97 to 102 atoms): 310 to 1,076 s each on 16 vCPUs (AMD EPYC).", "r²SCAN response to a field in VASP, 4 runs (97 to 102 atoms): 713 to 1,248 s each on 16 vCPUs (AMD EPYC).", "r²SCAN+rVV10 force constants in VASP, 4 runs (97 to 102 atoms): 474 to 1,117 s each on 16 vCPUs (AMD EPYC, Intel Xeon).", "r²SCAN+rVV10 elastic constants in VASP, 6 runs (97 to 102 atoms): 678 to 1,417 s each on 16 vCPUs (AMD EPYC).", "HSE06 levels in VASP, 4 runs (97 to 102 atoms): 96 to 188 s each on 16 vCPUs (AMD EPYC, Intel Xeon).", "r²SCAN optical spectrum in VASP, 4 runs (97 to 102 atoms): 325 to 619 s each on 16 vCPUs (AMD EPYC)."]}